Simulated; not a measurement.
{"formula": "BaSrPt2", "space_group": "Amm2", "property": "electric field gradients and quadrupole couplings", "method": {"name": "r²SCAN", "program": "dft", "known_error": "In our tests on 74 crystals, 83 quadrupole couplings of various elements lay typically 10% from the measured ones, and within 25% four times in five, though small ones can be far off."}, "notes": ["Spin–orbit coupling is left out, which can move the gradients at and beside Pt. In our tests it moved some heavy elements' by next to nothing, and Bi's in Bi₂Se₃ by over half."], "caution": "The crystal's structure or ground state is in some doubt; see the notes after the results.", "structure": {"cell": {"a": 4.568, "b": 4.323, "c": 11.35}, "sites": [["Ba", "2a", 0, 0, 0], ["Sr", "2b", 0.5, 0, 0.2806], ["Pt", "2a", 0, 0, 0.7163], ["Pt", "2b", 0.5, 0, 0.5749]], "relaxed_in": "r²SCAN", "starting_structure": "a calculated one from the Alexandria database"}, "values": {"sites": null}, "ground_state": {"method": "r²SCAN", "program": "dft", "energy_above_hull_meV_per_atom": 54, "magnetic_order": "none"}, "notes_on_the_results": {"notes": ["The gradients are for atoms at rest. Vzz is the tensor's principal value of largest size, in 10²¹ V/m², and η its asymmetry. A site's number counts its element's sites in the structure's order.", "At Pt1, Vzz = +21.0 along b and η = 0.93.", "At Pt2, Vzz = +23.6 along b and η = 0.26.", "Nothing at Pt counts as a value. Its gradient is unsure, since it's what is left of large parts that cancel, on which our codes have disagreed.", "Vzz at other sites: Ba −3.24 (with η = 0.81, so of unsure sign), Sr −3.32.", "The remaining notes are on the crystal's structure and ground state.", "Another structure of this formula, one from OQMD in space group P-6m2, lies 40 meV per atom below the crystal.", "The ground state's bands, in r²SCAN, touch or overlap only slightly, and that functional can close a real gap."]}, "run_times": {"this_property": ["r²SCAN single point with electric field gradients (4 atoms, 320 k-points, 800 eV cutoff): 31 s on 4 vCPUs (Intel Xeon)."]}}